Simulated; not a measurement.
{"formula": "Cr(SO4)F", "space_group": "P-1", "property": "magnetic ordering temperature, exchange couplings and magnons", "method": {"name": "r²SCAN+U (U = 1 eV on Cr) fit to collinear orders' energies, with a classical Monte Carlo", "program": "The DFT code and UppASD 6.0.2", "known_error": "On oxides and fluorides with a U it was mostly too low, and came within a quarter of the measured ordering temperature for 7 of 9 in our first test but only 1 of 11 in a second, where it gave 0.1 to 2 times the measured one, and it was far too high for a ferromagnetic iodide."}, "notes": ["The couplings are from the energies of collinear orders, with the relaxed crystal held. 27 runs were made, in cells of up to 28 atoms. The k-meshes have 32 to 72 points.", "The magnons are from linear spin-wave theory without anisotropy.", "The Curie–Weiss temperature is much rougher than an ordering temperature, and can have the wrong sign where couplings compete.", "A coupling's neighbours are the number of such pairs that an atom of its first site has, on average.", "With the same couplings, quantum spins S would have mean-field and Curie–Weiss temperatures (S + 1)/S times as large as these classical ones.", "With a U the couplings and magnons may still be too strong. Classical spins order too low, which can hide that in the temperature.", "An element's sites are numbered as they come in the structure.", "The remaining notes are on the crystal's structure and ground state.", "In our tests on oxides, the gap in r²SCAN with a U missed measured ones by 0.5 eV on average, and was about as often too wide as too narrow.", "r²SCAN+U can choose the wrong magnetic order, or give one to a crystal that really has none."], "values": {"neel_temperature_K": 16, "mean_field_temperature_K": 22, "curie_weiss_temperature_K": 5.1, "model_keeps_the_order": true, "magnon_bandwidth_meV": 5.4, "fastest_magnon_speed_km_per_s": 1.3, "slowest_magnon_speed_km_per_s": 0.68, "mean_spins_with_what_they_induce_μB": {"Cr1": 3.0, "Cr2": 3.0}, "chief_couplings": [{"pair": "Cr1–Cr2", "distance_Å": 3.57, "neighbours": 2, "spins": "opposed", "J_meV": -0.6}, {"pair": "Cr1–Cr2", "distance_Å": 5.16, "neighbours": 2, "spins": "opposed", "J_meV": 0.07}, {"pair": "Cr1–Cr2", "distance_Å": 5.33, "neighbours": 2, "spins": "parallel", "J_meV": 0.57}, {"pair": "Cr1–Cr2", "distance_Å": 6.03, "neighbours": 2, "spins": "parallel", "J_meV": 0.78}, {"pair": "Cr1–Cr1", "distance_Å": 5.08, "neighbours": 2, "spins": "parallel", "J_meV": -0.02}, {"pair": "Cr1–Cr1", "distance_Å": 5.15, "neighbours": 2, "spins": "opposed", "J_meV": -1.06}, {"pair": "Cr1–Cr1", "distance_Å": 7.14, "neighbours": 2, "spins": "parallel", "J_meV": 0.09}, {"pair": "Cr2–Cr2", "distance_Å": 5.08, "neighbours": 2, "spins": "parallel", "J_meV": 0.54}, {"pair": "Cr2–Cr2", "distance_Å": 6.81, "neighbours": 2, "spins": "opposed", "J_meV": 0.01}, {"pair": "Cr2–Cr2", "distance_Å": 7.14, "neighbours": 2, "spins": "parallel", "J_meV": 0.11}, {"pair": "Cr2–Cr2", "distance_Å": 7.2, "neighbours": 2, "spins": "opposed", "J_meV": 0.0}]}, "structure": {"cell": {"a": 5.146, "b": 5.081, "c": 7.279, "alpha": 67.93, "beta": 68.33, "gamma": 83.43}, "sites": [["Cr", "1a", 0, 0, 0], ["Cr", "1g", 0, 0.5, 0.5], ["S", "2i", 0.3577, 0.0674, 0.2627], ["O", "2i", 0.2383, 0.1972, 0.4252], ["O", "2i", 0.2131, 0.1684, 0.1079], ["O", "2i", 0.3445, 0.8452, 0.8451], ["O", "2i", 0.3344, 0.7544, 0.3667], ["F", "2i", 0.0598, 0.3523, 0.7643]], "relaxed_in": "r²SCAN+U (U = 1 eV on Cr)", "starting_structure": "a calculated one from the Open Quantum Materials Database"}, "ground_state": {"method": "r²SCAN+U", "program": "dft", "energy_above_hull_meV_per_atom": 0, "magnetic_order": "antiferromagnetic"}, "notes_on_the_results": {"notes": ["They are fitted to E = −Σ J e·e over pairs of unit vectors, so a positive J favours parallel spins. There are 16 couplings, out to 7.3 Å, which take in those of longer bonds. Of the couplings, 5 are too small to tell from none, and taken as none. The fit has no separate term for 2 bonds within that reach, the shortest at 7.08 Å, so their couplings are either missing or taken in by others. The fit misses the energies by 0.00 meV per spin, where those energies span 4.3 meV per spin.", "All of one atom's couplings add up to: Cr1 +6.03, Cr2 +5.05 meV. In such a sum each counts as positive where it favours this order. In the model, parallel spins lie 2.1 meV per spin above this order, with the structure held.", "In the model this order is stable against every small turn, so no spiral, canting or other order lies lower."]}, "run_times": {"this_property": ["r²SCAN+U single point, 27 runs (spin-polarised): from 8 s (14 atoms, 72 k-points) to 21 s (28 atoms, 48 k-points) on 16 vCPUs (AMD EPYC), summing to 5.8 min.", "UppASD, classical Heisenberg Monte Carlo temperature scan with the model's ground state and spin waves (4 spins and 30 couplings per cell, supercells of some thousands of spins): 21 s on 16 vCPUs (AMD EPYC).", "Together these used 98 vCPU-minutes."]}}